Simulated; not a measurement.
{"formula": "Ta3Mo2Fe", "space_group": "P4/mmm", "property": "magnetocrystalline anisotropy and orbital moments", "method": {"name": "r²SCAN with spin–orbit coupling, in the projected form, by second variation, summed by tetrahedra", "program": "dft", "known_error": "On 20 ferromagnetic metals in our tests, given their measured structures and orders, it had the measured easy direction for 16 and the anisotropy constant within a factor of two for 10, but another order can reverse its sign. r²SCAN has no unique form for spins that can tilt. On 60 random magnets with small cells, in the DFT code but with smearing, older PAW data and coarser k-meshes, the spin–orbit part in its multicollinear form, which we trust less, differed from the projected form's by a median of 21%, and had the other sign for 6. In the projected form, second variation came within 10% of self-consistent runs for 56 of the 58 of those that had both."}, "notes": ["With so heavy an element, second variation can be a third off a self-consistent result.", "The anisotropy is for 0 K, and includes the dipolar energy. We haven't tested the orbital moments against measurements.", "An element's sites are numbered as they come in the structure.", "The remaining notes are on the crystal's structure and ground state.", "r²SCAN puts the magnetic metals Cr, Fe and Co too low in energy beside many of their compounds, so one that has been made can seem unstable, most of all where that element is among its competing phases.", "r²SCAN can give a metal moments that are too large, or that the real one lacks, and can choose the wrong order."], "values": {"anisotropy_constant_MJ_per_m3": 3.66, "anisotropy_energy_meV_per_magnetic_atom": 2.2, "easy_axis": "c", "direction_is_clear_of_the_k_point_error": true, "orbital_moments_μB": {"spins along c": {"Ta2": -0.003, "Mo": 0.008, "Fe": 0.077}, "spins along a": {"Ta2": -0.021, "Mo": 0.008, "Fe": 0.077}}}, "structure": {"cell": {"a": 3.187, "c": 9.431}, "sites": [["Ta", "1a", 0, 0, 0], ["Ta", "2g", 0, 0, 0.34], ["Mo", "2h", 0.5, 0.5, 0.1726], ["Fe", "1d", 0.5, 0.5, 0.5]], "relaxed_in": "r²SCAN", "starting_structure": "a calculated one from the Alexandria database"}, "ground_state": {"method": "r²SCAN", "program": "dft", "energy_above_hull_meV_per_atom": 34, "magnetic_order": "antiferromagnetic"}, "notes_on_the_results": {"notes": ["In the calculated order, spins are parallel out to 9.01 Å, and opposed in all of the Fe–Fe pairs at 9.43 Å and in none at 9.56 Å. The real crystal's pattern can be another.", "Spin–orbit coupling is added to the collinear state by second variation. In r²SCAN the spin moments within atomic spheres are Ta2 ±0.26, Mo ±0.06, Fe ±1.89 μB.", "The easy axis is c. Spins at right angles to it, along a, cost 2.19 meV per magnetic atom more, so K = 3.66 MJ/m³, to within about 0.14 from the k-points and how they are summed.", "In meV per magnetic atom, the energy along a less that along c is made of +2.13 from spin–orbit coupling in second variation with smearing, +0.07 from removing the smearing and −0.02 from the dipolar fields between the atoms (without a sample's shape). Half the change in each element's spin–orbit energy is Ta +2.25, Mo −0.12, Fe −0.07. That splits what two elements cause together equally between them, and would add up to the first part if second order were exact.", "Orbital moments are means over a site's atoms, projected on orthogonalised (Löwdin) atomic orbitals, in second variation, and positive where parallel to the atom's spin.", "The dipolar part is summed over the spin density of the run without spin–orbit coupling. It leaves out each atom's field on itself, taking an atom to be all the points that lie nearest to it. With touching spheres as the atoms, it would be −0.01 meV per magnetic atom, in place of −0.02.", "In its projected form, r²SCAN sees the spin density only along the direction that is being tested, so a tilt of the spins away from that direction has no exchange field.", "The finest k-mesh has 5,292 points. The directions' energies are summed on it by tetrahedra, which have no smearing but converge more slowly with the k-mesh. The density, the spin and orbital moments and the elements' shares have a Gaussian smearing of 0.1 eV. The PAW data and the cutoff, of 561 eV, are the defaults of the DFT code."]}, "run_times": {"this_property": ["r²SCAN single point (12 atoms, 196 k-points, spin-polarised): 84 s on 4 vCPUs (Intel Xeon).", "NumPy and SciPy, dipolar sum over the spin density: 14 s on 4 vCPUs (Intel Xeon).", "r²SCAN single point with force-theorem magnetic anisotropy, continued from the converged state, 3 runs (12 atoms, 196 k-points, spin-polarised): from 5.1 min to 34 min (5,292-point k-mesh for the non-self-consistent bands) on 4 vCPUs (Intel Xeon), summing to 52 min.", "Together these used 3.6 vCPU-hours."]}}